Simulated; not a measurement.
{"formula": "GdRh5Si3", "space_group": "P6_3/m", "property": "magnetic ground state among collinear orders", "method": {"name": "r²SCAN", "program": "dft", "known_error": "On compounds whose moments are Gd's in our tests, it told rightly whether a magnet has a net moment or is an antiferromagnet in 74 of 88, and gave a net moment to 14 of the 68 antiferromagnets. Its competing phases and elements may have used any of our builds. Put on one zero, their energies agreed within 0.13 meV per atom in nine of ten, but about one magnetic run in fifty ended in another state."}, "notes": ["The moments are spins alone, and a site's is that within a sphere whose radius is about 0.4 of its atom's shortest bond.", "r²SCAN can choose the wrong magnetic order in a metal."], "caution": "Some of these results are doubtful; see the notes after them.", "values": {"magnetic_order": "antiferromagnetic", "kind_of_order_is_decided_in_this_method": false, "net_moment_μB_per_formula_unit": 0.0, "site_moments_μB": {"Gd": [7.06, -7.06]}, "list_of_orders": [{"order": "the ground state's order (spins opposed in all of the Gd–Gd pairs at 3.87 Å, half at 5.84 Å and none at 6.86 Å)", "energy_meV_per_magnetic_atom": -1.3}, {"order": "spins opposed in none of the Gd–Gd pairs at 3.87 Å, all at 5.84 Å and none at 6.86 Å", "energy_meV_per_magnetic_atom": -1.0}, {"order": "spins opposed in none of the Gd–Gd pairs at 3.87 Å, 2/3 at 5.84 Å and 1/3 at 6.86 Å", "energy_meV_per_magnetic_atom": -0.4}, {"order": "spins opposed in all of the Gd–Gd pairs at 3.87 Å, half at 5.84 Å and 2/3 at 6.86 Å", "energy_meV_per_magnetic_atom": -0.3}, {"order": "parallel spins", "energy_meV_per_magnetic_atom": 0}]}, "structure": {"cell": {"a": 15.525, "c": 3.869}, "sites": [["Gd", "6h", 0.1004, 0.3941, 0.25], ["Rh", "6h", 0.0289, 0.1417, 0.25], ["Rh", "6h", 0.0444, 0.7737, 0.25], ["Rh", "6h", 0.2234, 0.6523, 0.25], ["Rh", "6h", 0.4144, 0.1525, 0.25], ["Rh", "6h", 0.5369, 0.4618, 0.25], ["Si", "6h", 0.0624, 0.6296, 0.25], ["Si", "6h", 0.2493, 0.1296, 0.25], ["Si", "6h", 0.5594, 0.3188, 0.25]], "relaxed_in": "r²SCAN", "starting_structure": "a calculated one from the Open Quantum Materials Database"}, "ground_state": {"method": "r²SCAN", "program": "dft", "energy_above_hull_meV_per_atom": 0}, "notes_on_the_results": {"notes": ["By their coarse meshes of k-points, the list's energies can be several meV off.", "The magnetic order is undecided, since the lowest states are too close to rank with confidence. One of them has a net moment of 4.7 μB per formula unit, and the values are for another. Spins are opposed in all of the Gd–Gd pairs at 3.87 Å. The spins form (001) layers 1.9 Å apart, two up and two down.", "This is the lowest state found from 12 collinear starts. The list's distances and energies, per Gd, are from rougher runs with fewer k-points, on the structure relaxed from parallel spins. With the full k-points, and relaxed only where that promised a gain, this state lies 3.6 meV per Gd below parallel spins. Relaxing this order promised next to no gain, so its structure is the one to which the parallel start relaxed. The list leaves out further states, from −0.2 up."]}}